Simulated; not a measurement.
{"series": "Cs through openings in monolayer 1T-TiS₂", "what_changes": "the opening", "about": "These values are gathered from the members' own records, and the series may have further members that aren't given here. A pair of members is compared in the methods that have both. The methods disagree on it if two put it in opposite orders, each by more than any stated margin, and it's otherwise too close to tell if one is within that margin. Signs are counted likewise. A percentage is null where the mean size is within the margin. Agreement between methods doesn't show that they're right.", "quantities": [{"quantity": "the barrier for one neutral atom to pass through, from where it lands on the upper face (0 where it falls into the opening; a low one can hide a deep trap, as it leaves out the energy to get away), in eV", "methods_and_checks": ["Plane-wave PAW DFT in our DFT code, on a neutral, free-standing sheet. r²SCAN+rVV10 (in TaS₂ and NbS₂, rev-vdW-DF2) relaxed the minima and paths, which the learned potential PET-MAD-S 1.6 proposed, and the other functionals are single points at its structures. The barriers are unchecked, as we found no measured one for a metal's passage through a known opening. Against related measurements, mostly on supported sheets or bulk crystals, r²SCAN+rVV10 missed two of our marks. Taking a top under the free atom's energy plus 0.3 eV as passable, it gave 4 of 5 reported outcomes (3 of them inferred with DFT's help), but not the only one that was blocked, Au at bilayer silica. For K on graphene it gave a binding 46% (0.46 eV) stronger, and a height just over 7% lower, than those on graphite, against marks of 25% and 7%. It met our marks on 6 bond lengths in graphene's holes (1.2% off on average; 4 are EXAFS fits of N-doped carbon powders) and on adatoms' sites and magnetism (5 of 6 right, but not Co's site). The search can miss a lower path or minimum. A second one, with other random starts and twice the effort, moved 5 of 58 random cases' barriers by over 0.1 eV: one down by 0.4 eV (53%), and four up by 8 to 14%. Another learned potential led DFT to a barrier over 0.1 eV lower in 2 of 27 (by 4 to 5%), and to such a deeper minimum in 1 of 28 (by 7% of its binding). Cells about twice as large moved 10 barriers by 0.05 eV on average (1.5% of their mean, but 45% of the smallest), and their binding energies by up to 7%, though the cases that depend most on the k-mesh weren't among them. In 4 cases VASP, on the same structures, differed by up to 0.02 eV in the barrier (at most 8%) and up to 0.13 eV in the binding energy (29% of that one)."], "members": [{"member": "no defect", "r²SCAN+rVV10": 8.1, "HSE06+rVV10": 7.91, "rev-vdW-DF2": 7.52, "RPBE": 7.32}, {"member": "one S vacancy in the upper face", "r²SCAN+rVV10": 6.5, "HSE06+rVV10": 6.31, "rev-vdW-DF2": 5.9, "RPBE": 5.98}, {"member": "two S vacancies, one in each face and as close as they can be", "note": "In r²SCAN+rVV10 the cell's moment is 5 μB at the upper landing and 3 at the top, so the barrier assumes that the spin changes freely on the way. ", "r²SCAN+rVV10": 3.5, "HSE06+rVV10": 3.55, "rev-vdW-DF2": 3.1, "RPBE": 3.36}], "agreement": {"margin": 0.1, "all methods": {"on_each_member's_sign": {"agree": 3, "disagree": 0}, "on_each_pair's_order": {"agree": 3, "disagree": 0}}, "HSE06+rVV10 against r²SCAN+rVV10": {"on_each_member's_sign": {"agree": 3, "disagree": 0}, "on_each_pair's_order": {"agree": 3, "disagree": 0}, "mean_difference": -0.11, "mean_absolute_difference_as_percent_of_the_mean_size": 2.4, "mean_absolute_difference_in_changes_between_members_as_percent_of_their_mean_size": 5.2}, "rev-vdW-DF2 against r²SCAN+rVV10": {"on_each_member's_sign": {"agree": 3, "disagree": 0}, "on_each_pair's_order": {"agree": 3, "disagree": 0}, "mean_difference": -0.527, "mean_absolute_difference_as_percent_of_the_mean_size": 8.7, "mean_absolute_difference_in_changes_between_members_as_percent_of_their_mean_size": 4.3}, "RPBE against r²SCAN+rVV10": {"on_each_member's_sign": {"agree": 3, "disagree": 0}, "on_each_pair's_order": {"agree": 3, "disagree": 0}, "mean_difference": -0.48, "mean_absolute_difference_as_percent_of_the_mean_size": 8.0, "mean_absolute_difference_in_changes_between_members_as_percent_of_their_mean_size": 13.9}}}, {"quantity": "the atom's binding energy in the deepest minimum that was found at the opening with the sheet's atoms in their places, from the free atom (positive where it binds), in eV", "methods_and_checks": ["Plane-wave PAW DFT in our DFT code, on a neutral, free-standing sheet. r²SCAN+rVV10 (in TaS₂ and NbS₂, rev-vdW-DF2) relaxed the minima and paths, which the learned potential PET-MAD-S 1.6 proposed, and the other functionals are single points at its structures. The barriers are unchecked, as we found no measured one for a metal's passage through a known opening. Against related measurements, mostly on supported sheets or bulk crystals, r²SCAN+rVV10 missed two of our marks. Taking a top under the free atom's energy plus 0.3 eV as passable, it gave 4 of 5 reported outcomes (3 of them inferred with DFT's help), but not the only one that was blocked, Au at bilayer silica. For K on graphene it gave a binding 46% (0.46 eV) stronger, and a height just over 7% lower, than those on graphite, against marks of 25% and 7%. It met our marks on 6 bond lengths in graphene's holes (1.2% off on average; 4 are EXAFS fits of N-doped carbon powders) and on adatoms' sites and magnetism (5 of 6 right, but not Co's site). The search can miss a lower path or minimum. A second one, with other random starts and twice the effort, moved 5 of 58 random cases' barriers by over 0.1 eV: one down by 0.4 eV (53%), and four up by 8 to 14%. Another learned potential led DFT to a barrier over 0.1 eV lower in 2 of 27 (by 4 to 5%), and to such a deeper minimum in 1 of 28 (by 7% of its binding). Cells about twice as large moved 10 barriers by 0.05 eV on average (1.5% of their mean, but 45% of the smallest), and their binding energies by up to 7%, though the cases that depend most on the k-mesh weren't among them. In 4 cases VASP, on the same structures, differed by up to 0.02 eV in the barrier (at most 8%) and up to 0.13 eV in the binding energy (29% of that one)."], "members": [{"member": "no defect", "r²SCAN+rVV10": 3.65, "HSE06+rVV10": 3.4, "rev-vdW-DF2": 3.4, "RPBE": 3.01}, {"member": "one S vacancy in the upper face", "r²SCAN+rVV10": 3.7, "HSE06+rVV10": 3.67, "rev-vdW-DF2": 3.36, "RPBE": 2.9}, {"member": "two S vacancies, one in each face and as close as they can be", "r²SCAN+rVV10": 3.47, "HSE06+rVV10": 3.56, "rev-vdW-DF2": 3.14, "RPBE": 2.69}], "agreement": {"margin": 0.1, "all methods": {"on_each_member's_sign": {"agree": 3, "disagree": 0}, "on_each_pair's_order": {"agree": 1, "disagree": 2}}, "HSE06+rVV10 against r²SCAN+rVV10": {"on_each_member's_sign": {"agree": 3, "disagree": 0}, "on_each_pair's_order": {"agree": 1, "disagree": 1, "too_close_to_tell": 1}, "mean_difference": -0.0633, "mean_absolute_difference_as_percent_of_the_mean_size": 3.4, "mean_absolute_difference_in_changes_between_members_as_percent_of_their_mean_size": 147.8}, "rev-vdW-DF2 against r²SCAN+rVV10": {"on_each_member's_sign": {"agree": 3, "disagree": 0}, "on_each_pair's_order": {"agree": 2, "disagree": 0, "too_close_to_tell": 1}, "mean_difference": -0.307, "mean_absolute_difference_as_percent_of_the_mean_size": 8.5, "mean_absolute_difference_in_changes_between_members_as_percent_of_their_mean_size": 39.1}, "RPBE against r²SCAN+rVV10": {"on_each_member's_sign": {"agree": 3, "disagree": 0}, "on_each_pair's_order": {"agree": 2, "disagree": 0, "too_close_to_tell": 1}, "mean_difference": -0.74, "mean_absolute_difference_as_percent_of_the_mean_size": 20.5, "mean_absolute_difference_in_changes_between_members_as_percent_of_their_mean_size": 69.6}}}]}